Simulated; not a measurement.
{"formula": "GdNi12B6", "space_group": "R-3m", "property": "magnetic ground state among collinear orders", "method": {"name": "r²SCAN", "program": "dft", "known_error": "On compounds whose moments are Gd's in our tests, it told rightly whether a magnet has a net moment or is an antiferromagnet in 74 of 88, and gave a net moment to 14 of the 68 antiferromagnets. Its competing phases and elements may have used any of our builds. Put on one zero, their energies agreed within 0.13 meV per atom in nine of ten, but about one magnetic run in fifty ended in another state."}, "notes": ["The moments are spins alone, and a site's is that within a sphere whose radius is about 0.4 of its atom's shortest bond.", "r²SCAN can choose the wrong magnetic order in a metal."], "caution": "Some of these results are doubtful; see the notes after them.", "values": {"magnetic_order": "antiferromagnetic", "kind_of_order_is_decided_in_this_method": false, "net_moment_μB_per_formula_unit": 0.0, "site_moments_μB": {"Gd": [7.05, -7.05]}, "list_of_orders": [{"order": "the ground state's order (spins opposed in all of the Gd–Gd pairs at 5.97 Å)", "energy_meV_per_magnetic_atom": -0.3}, {"order": "spins opposed in 1/3 of the Gd–Gd pairs at 5.97 Å", "energy_meV_per_magnetic_atom": -0.2}, {"order": "spins opposed in half of the Gd–Gd pairs at 5.97 Å", "energy_meV_per_magnetic_atom": -0.1}, {"order": "parallel spins", "energy_meV_per_magnetic_atom": 0}]}, "structure": {"cell": {"a": 9.431, "c": 7.324}, "sites": [["Gd", "3a", 0, 0, 0], ["Ni", "18g", 0.3692, 0, 0.5], ["Ni", "18h", 0.0891, 0.9109, 0.3657], ["B", "18h", 0.1447, 0.8553, 0.621]], "relaxed_in": "r²SCAN", "starting_structure": "a calculated one from the Materials Project"}, "ground_state": {"method": "r²SCAN", "program": "dft", "energy_above_hull_meV_per_atom": 0}, "notes_on_the_results": {"notes": ["By their coarse meshes of k-points, the list's energies can be several meV off.", "The magnetic order is undecided, since the lowest states are too close to rank with confidence. One of them has a net moment of 7.1 μB per formula unit, and the values are for another. Spins are opposed in all of the Gd–Gd pairs at 5.97 Å and in 1/4 at 7.32 Å. The spins form alternating (001) layers, 2.4 Å apart.", "This is the lowest state found from five collinear starts. The list's distances and energies, per Gd, are from rougher runs with fewer k-points, on the structure relaxed from parallel spins. With the full k-points, and relaxed only where that promised a gain, this state lies 1.0 meV per Gd below parallel spins. Relaxing this order promised next to no gain, so its structure is the one to which the parallel start relaxed. The list leaves out further states, from +0.2 up."]}}